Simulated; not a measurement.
{"material": "amorphous SiO₂/largely crystalline HfO₂ with an oxide layer of 50% Ba and 50% Yb", "family": "dipole layers between amorphous silica and largely crystalline hafnia", "design": {"dopant": "Ba", "codopant": "Yb", "share": 50}, "added_cations_1e14_per_cm2": {"Ba": 3.63, "Yb": 3.63}, "method": "Learned potentials made this structure. NEP89 quenched the two films, and PET-MAD relaxed them, and then, with every mass set to 25 u, melted the middle of the stack at 5000 K, held it at 3200 K for 4.5 ps, cooled it to 1400 K in 9 ps and then to 100 K, and relaxed it. r²SCAN in VASP at 420 eV (PAW, Γ point, dipole correction) then relaxed it for up to 12 steps, towards 0.12 eV/Å. Atoms tagged 0 stayed where the potentials put them, and those tagged 2 moved as one body. A threshold shift is the vacuum step of a blank, which is the same stack with a layer of HfO₂, less this stack's. The learned potential is poor for open 4f shells, so it melted Lu in place of Yb, and only the DFT relaxation tells the two apart. There Yb is trivalent, with its 4f electrons held in the core, so their levels are left out of the gap. Our DFT code has no PAW file of Eu, Gd or Yb with 4f in the core, so VASP calculated these cells. The undoped ones are our DFT code's.", "check_against_measurements": "This method missed its check: for six elements, differences between mean shifts were 0.32 V off, where 0.25 was allowed and predicting no change gives 0.44. That supports a large change's direction, and not its size. The other quantities are unchecked. No measured shift was compared for Ba. No measured shift was compared for Yb.", "limits": "There is no silicon channel, gate metal or fixed charge, and the layer was put at the interface by hand. The potentials have no explicit long-range electrostatics. PET-MAD's energies favour large dipoles more than r²SCAN's do, so it probably exaggerates differences between layers. The slab's free faces can set its gap. The melt's height is fixed by an assumed volume for each oxide, which the added thickness mostly repeats.", "note": "This is one small glass. Its step scatters from glass to glass by 0.6 to 1.2 V, depending on the layer, so only the mean of many is a prediction. A state's shares are of its weight inside VASP's PAW spheres, and another division would give other shares.", "zero_of_the_shifts": "The blank only adds HfO₂ to HfO₂, which should shift nothing, yet its vacuum step lies 0.26 ± 0.05 V from that of the stack with no layer, for an unknown cause. So the zero of these shifts is unsure by about that much, and those from the blank were mostly more negative than the measured ones.", "threshold_shift_of_all_cells_V": {"mean": -0.922, "standard_error": 0.08, "cells": 127, "mean_from_the_stack_with_no_layer": -0.654}, "r2SCAN": {"vacuum_step_hafnia_less_silica_eV": 1.026, "slab_gap_eV": 3.179, "highest_filled_state_shares": {"O": 0.94, "Si": 0.0, "Hf": 0.06, "Ba": 0.0, "Yb": 0.0}, "lowest_empty_state_shares": {"O": 0.59, "Si": 0.32, "Hf": 0.02, "Ba": 0.03, "Yb": 0.03}, "threshold_shift_V": -2.365, "largest_force_left_eV_per_angstrom": 0.102, "dopants": {"Ba": {"effective_coordination_number": 5.19, "oxygen_bond_angstrom": 2.659, "share_of_its_oxygens_on_Si": 0.61, "share_of_its_oxygens_on_Hf": 0.67}, "Yb": {"effective_coordination_number": 4.95, "oxygen_bond_angstrom": 2.168, "share_of_its_oxygens_on_Si": 0.3, "share_of_its_oxygens_on_Hf": 0.95}}, "Si_O_Si_bridges": 40, "oxygens_on_one_Si": 16, "O_O_bonds": 0}, "structure_from_the_learned_potentials": {"cell_angstrom": [10.5, 10.5, 30.0], "elements": "O Si O O O O Si O O O Si O O O Si O O Si O Si O Si O O O Si O Si Si O Si Si O O O O Si O O O O O Si O O O O O Si Si Si Si O O O O O O O O Si O O Si Si Si O O Si O Si O Hf O O O Hf Hf Hf O O O Hf Hf O O O Hf Hf O O Hf O O O O Hf O O Hf Hf Hf O O O O O O Hf O Hf O O O O O Hf O Hf Hf O Hf O Hf O O O O O O Hf O Hf O O O O O Hf Hf O O O O O Ba Yb O O Ba Ba Yb O O O Yb O O O O Yb Ba", "tags": "101011110110010110111010100010111101110000100001001010100100000101101100222222211122122112121111122112221122211121212121212121212211221212111211111111111111111111", "positions_angstrom": [[8.488, 1.588, 11.414], [9.276, 6.598, 9.078], [1.633, 10.398, 13.701], [2.996, 5.014, 5.361], [7.583, 6.337, 17.446], [8.732, 9.904, 15.406], [9.189, 6.685, 17.471], [1.142, 1.579, 15.667], [1.563, 6.036, 7.092], [8.805, 6.312, 10.56], [1.315, 1.482, 14.094], [9.256, 2.443, 7.646], [2.486, 1.594, 9.085], [4.623, 8.458, 11.234], [8.118, 1.306, 7.534], [10.463, 1.823, 13.147], [1.998, 9.058, 11.387], [5.619, 5.34, 8.632], [4.072, 0.221, 11.706], [3.429, 9.513, 10.778], [4.979, 5.942, 17.352], [3.418, 9.474, 7.615], [1.771, 5.017, 13.108], [8.483, 7.932, 8.56], [4.203, 4.098, 12.302], [4.455, 5.193, 6.064], [5.246, 6.572, 5.702], [1.819, 4.564, 6.428], [5.428, 9.776, 11.97], [4.248, 5.209, 7.722], [2.624, 3.76, 12.538], [1.416, 2.492, 9.878], [0.714, 7.911, 13.478], [9.256, 5.564, 13.793], [0.328, 7.123, 9.024], [6.751, 4.555, 12.595], [9.959, 4.019, 16.916], [1.996, 3.4, 11.073], [0.644, 3.569, 8.933], [4.739, 2.2, 7.778], [10.146, 8.079, 6.65], [4.772, 8.794, 7.039], [9.961, 1.034, 11.809], [6.522, 4.073, 8.113], [7.016, 1.912, 6.5], [3.622, 9.763, 9.218], [6.17, 6.789, 8.16], [6.59, 10.432, 11.048], [5.922, 2.996, 7.022], [5.887, 7.631, 6.786], [7.088, 1.378, 10.542], [8.675, 8.676, 7.134], [2.472, 2.468, 13.51], [8.685, 10.321, 7.183], [0.373, 1.443, 10.54], [0.257, 4.085, 6.325], [2.465, 3.141, 6.95], [10.106, 9.936, 12.098], [2.119, 8.528, 7.468], [7.323, 1.287, 8.949], [10.026, 3.853, 7.779], [3.101, 0.407, 6.882], [5.366, 3.873, 5.762], [5.656, 4.092, 11.512], [0.922, 7.451, 7.531], [5.523, 2.336, 16.336], [6.122, 2.623, 10.927], [9.201, 5.213, 8.179], [1.025, 9.264, 12.687], [5.449, 5.123, 10.238], [3.167, 1.871, 7.63], [7.318, 8.254, 6.296], [9.744, 2.356, 23.109], [8.389, 9.36, 24.57], [3.138, 5.856, 24.58], [8.388, 5.855, 24.571], [9.756, 5.855, 23.103], [7.087, 4.103, 24.209], [9.756, 9.357, 23.101], [9.823, 2.413, 20.937], [5.153, 4.019, 19.174], [2.298, 6.522, 15.569], [1.842, 7.605, 24.21], [7.094, 7.606, 24.201], [7.296, 0.443, 19.967], [8.33, 0.62, 22.62], [5.939, 2.358, 24.638], [7.805, 0.36, 16.736], [8.825, 7.605, 20.501], [3.08, 4.098, 22.629], [4.391, 8.528, 15.894], [1.834, 0.608, 24.217], [6.509, 2.283, 17.693], [6.967, 7.761, 20.041], [9.333, 0.421, 17.962], [7.873, 3.867, 19.328], [3.133, 0.562, 20.415], [0.686, 2.356, 24.639], [5.609, 4.104, 22.825], [2.975, 5.934, 17.328], [2.023, 2.214, 17.526], [4.504, 5.856, 23.107], [0.36, 4.103, 22.826], [5.948, 5.861, 24.629], [4.525, 9.339, 21.026], [4.537, 8.381, 18.628], [3.093, 7.608, 22.625], [5.608, 0.61, 22.825], [4.492, 2.357, 23.116], [2.366, 0.239, 17.759], [6.014, 9.421, 19.66], [9.539, 5.824, 20.934], [5.95, 9.354, 24.631], [4.766, 0.612, 19.132], [5.619, 7.608, 22.813], [6.596, 9.446, 17.527], [7.087, 0.609, 24.208], [2.21, 2.113, 19.585], [4.504, 9.358, 23.109], [0.59, 5.992, 14.563], [3.13, 2.359, 24.598], [6.616, 4.457, 17.914], [8.331, 4.097, 22.621], [3.255, 4.067, 20.298], [0.697, 5.86, 24.634], [2.189, 7.057, 18.674], [3.138, 9.359, 24.581], [9.834, 6.994, 16.022], [0.36, 0.61, 22.826], [3.079, 0.62, 22.63], [5.88, 7.601, 16.758], [4.342, 2.365, 21.048], [1.836, 4.103, 24.216], [8.381, 2.358, 24.589], [2.04, 9.428, 20.311], [0.371, 7.607, 22.816], [5.837, 3.846, 15.843], [8.344, 7.608, 22.616], [3.208, 7.789, 20.244], [10.006, 4.113, 19.968], [3.935, 5.921, 20.84], [0.696, 9.353, 24.632], [3.961, 2.005, 16.617], [1.368, 4.574, 20.251], [9.468, 7.836, 18.54], [9.508, 4.358, 11.63], [6.213, 2.298, 19.946], [9.916, 5.304, 18.012], [0.542, 4.378, 15.788], [0.534, 9.334, 16.72], [4.17, 7.187, 13.683], [9.37, 0.591, 20.06], [8.452, 3.896, 16.343], [2.733, 4.114, 17.97], [6.487, 6.797, 14.982], [4.289, 10.302, 17.116], [0.048, 2.949, 17.99], [9.692, 9.278, 20.993], [5.93, 9.233, 13.341], [6.095, 1.019, 15.604], [7.374, 4.913, 14.636], [8.296, 8.262, 13.511]]}, "structure_after_r2SCAN": {"cell_angstrom": [10.5, 10.5, 30.0], "elements": "O Si O O O O Si O O O Si O O O Si O O Si O Si O Si O O O Si O Si Si O Si Si O O O O Si O O O O O Si O O O O O Si Si Si Si O O O O O O O O Si O O Si Si Si O O Si O Si O Hf O O O Hf Hf Hf O O O Hf Hf O O O Hf Hf O O Hf O O O O Hf O O Hf Hf Hf O O O O O O Hf O Hf O O O O O Hf O Hf Hf O Hf O Hf O O O O O O Hf O Hf O O O O O Hf Hf O O O O O Ba Yb O O Ba Ba Yb O O O Yb O O O O Yb Ba", "tags": "101011110110010110111010100010111101110000100001001010100100000101101100222222211122122112121111122112221122211121212121212121212211221212111211111111111111111111", "positions_angstrom": [[8.48, 1.544, 11.398], [9.276, 6.598, 9.078], [1.682, 10.364, 13.561], [2.996, 5.014, 5.361], [7.783, 6.154, 17.282], [8.957, 9.858, 15.176], [9.385, 6.517, 17.321], [1.249, 1.485, 15.582], [1.563, 6.036, 7.092], [8.8, 6.322, 10.554], [1.366, 1.428, 14.013], [9.256, 2.443, 7.646], [2.486, 1.594, 9.085], [4.64, 8.384, 11.178], [8.118, 1.306, 7.534], [10.478, 1.785, 13.119], [1.988, 9.004, 11.285], [5.619, 5.34, 8.632], [4.096, 0.131, 11.725], [3.445, 9.453, 10.77], [5.199, 5.73, 17.172], [3.418, 9.474, 7.615], [1.889, 5.024, 13.005], [8.483, 7.932, 8.56], [4.274, 4.05, 12.28], [4.455, 5.193, 6.064], [5.246, 6.572, 5.702], [1.819, 4.564, 6.428], [5.457, 9.677, 11.95], [4.248, 5.209, 7.722], [2.689, 3.732, 12.484], [1.419, 2.486, 9.877], [0.753, 7.86, 13.392], [9.376, 5.488, 13.631], [0.328, 7.123, 9.024], [6.86, 4.482, 12.5], [10.15, 3.832, 16.743], [2.061, 3.4, 11.013], [0.644, 3.569, 8.933], [4.739, 2.2, 7.778], [10.146, 8.079, 6.65], [4.772, 8.794, 7.039], [9.958, 0.995, 11.794], [6.522, 4.073, 8.113], [7.016, 1.912, 6.5], [3.622, 9.763, 9.218], [6.17, 6.789, 8.16], [6.586, 10.37, 11.005], [5.922, 2.996, 7.022], [5.887, 7.631, 6.786], [7.078, 1.325, 10.546], [8.675, 8.676, 7.134], [2.503, 2.426, 13.413], [8.685, 10.321, 7.183], [0.358, 1.46, 10.525], [0.257, 4.085, 6.325], [2.465, 3.141, 6.95], [10.124, 9.894, 12.009], [2.119, 8.528, 7.468], [7.323, 1.287, 8.949], [10.026, 3.853, 7.779], [3.101, 0.407, 6.882], [5.366, 3.873, 5.762], [5.706, 4.039, 11.486], [0.922, 7.451, 7.531], [5.723, 2.157, 16.131], [6.093, 2.558, 10.891], [9.201, 5.213, 8.179], [1.038, 9.212, 12.603], [5.467, 5.094, 10.224], [3.167, 1.871, 7.63], [7.318, 8.254, 6.296], [10.145, 2.18, 22.904], [8.79, 9.184, 24.364], [3.54, 5.679, 24.374], [8.79, 5.679, 24.366], [10.158, 5.678, 22.897], [7.489, 3.927, 24.003], [10.158, 9.181, 22.896], [10.184, 2.249, 20.739], [5.341, 3.79, 18.953], [2.381, 6.44, 15.475], [2.243, 7.429, 24.004], [7.495, 7.43, 23.996], [7.574, 0.27, 19.795], [8.732, 0.444, 22.414], [6.34, 2.182, 24.432], [8.023, 0.23, 16.557], [9.165, 7.437, 20.344], [3.482, 3.922, 22.423], [4.554, 8.293, 15.803], [2.236, 0.432, 24.011], [6.744, 2.116, 17.469], [7.318, 7.616, 19.86], [9.522, 0.252, 17.803], [8.088, 3.695, 19.151], [3.491, 0.381, 20.264], [1.088, 2.18, 24.434], [6.011, 3.927, 22.619], [3.199, 5.811, 17.174], [2.274, 2.057, 17.377], [4.906, 5.68, 22.902], [0.762, 3.927, 22.621], [6.35, 5.685, 24.424], [4.9, 9.173, 20.834], [4.871, 8.145, 18.464], [3.494, 7.432, 22.42], [6.01, 0.434, 22.62], [4.894, 2.181, 22.911], [2.59, 0.053, 17.516], [6.342, 9.238, 19.441], [9.923, 5.669, 20.733], [6.351, 9.178, 24.426], [5.06, 0.402, 18.91], [6.021, 7.431, 22.608], [6.87, 9.259, 17.313], [7.489, 0.432, 24.003], [2.596, 1.932, 19.382], [4.905, 9.181, 22.904], [0.699, 5.918, 14.466], [3.532, 2.183, 24.392], [6.827, 4.278, 17.747], [8.733, 3.921, 22.415], [3.58, 3.884, 20.194], [1.099, 5.683, 24.428], [2.486, 6.845, 18.614], [3.539, 9.183, 24.376], [9.958, 6.875, 15.856], [0.762, 0.434, 22.62], [3.481, 0.443, 22.425], [6.078, 7.421, 16.66], [4.683, 2.165, 20.866], [2.237, 3.927, 24.01], [8.782, 2.182, 24.383], [2.427, 9.255, 20.163], [0.772, 7.43, 22.611], [6.023, 3.662, 15.623], [8.745, 7.432, 22.41], [3.561, 7.607, 20.103], [10.309, 3.95, 19.781], [4.291, 5.729, 20.664], [1.098, 9.177, 24.427], [4.172, 1.82, 16.44], [1.69, 4.331, 20.008], [9.725, 7.663, 18.37], [9.541, 4.304, 11.543], [6.484, 2.095, 19.712], [10.132, 5.134, 17.819], [0.627, 4.229, 15.529], [0.725, 9.2, 16.559], [4.294, 7.011, 13.633], [9.637, 0.42, 19.928], [8.623, 3.712, 16.207], [2.905, 3.974, 17.602], [6.655, 6.665, 14.847], [4.508, 10.129, 16.934], [0.285, 2.792, 17.825], [10.062, 9.099, 20.793], [5.986, 9.107, 13.294], [6.286, 0.819, 15.422], [7.551, 4.799, 14.543], [8.372, 8.13, 13.385]]}, "run_times": ["melt and quench of 2 cells with the learned potential PET-MAD, 64 runs (162 atoms): 2,030 to 5,521 s each on 4 vCPUs (AMD EPYC, Intel Xeon).", "r²SCAN relaxation in VASP, 128 runs (162 atoms): 865 to 6,816 s each on 16 vCPUs (AMD EPYC, Intel Xeon).", "HSE06 single point in VASP, 4 runs (162 atoms): 1,138 to 2,024 s each on 16 vCPUs (AMD EPYC, Intel Xeon)."]}